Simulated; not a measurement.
{"formula": "LiHgPuO5", "space_group": "C2/c", "property": "magnetic ground state among collinear orders", "method": {"name": "r²SCAN", "program": "dft", "known_error": "On compounds of Ce, Yb and the actinides in our tests, it told rightly whether a magnet has a net moment or is an antiferromagnet in 29 of 41, and gave moments to 30 of 43 that have no magnetic order."}, "notes": ["The moments are spins alone, and a site's is that within a sphere whose radius is about 0.4 of its atom's shortest bond.", "A label such as O2 counts that element's sites, in the structure's order.", "The values with spin–orbit coupling rest on a further run, with no atom moved and the spins started along c. All the others leave it out. A small change in an actinide's spin doesn't show that the coupling matters little.", "A partly filled 5f shell has several states in r²SCAN, and a calculation can end in one that is up to 0.1 eV per atom above the lowest, with another gap and another ranking of the magnetic orders.", "The moments on plutonium are the spins alone, without the orbital moment, which opposes the spin and is usually as large or larger. The real moments on plutonium, and their order, may be quite different, or they may vanish.", "r²SCAN puts the filled 5f levels of plutonium too high and the empty ones too low, so the real gap may be much wider than r²SCAN's, as it was by 1.5 to 2 eV in our tests of three dioxides.", "With spin–orbit coupling a gap in r²SCAN is usually too narrow, so it needn't be nearer the real one than the gap without."], "caution": "Some of these results are doubtful; see the notes after them.", "structure": {"cell": {"a": 6.452, "b": 10.217, "c": 7.675, "beta": 112.17}, "sites": [["Li", "4e", 0, 0.0369, 0.25], ["Hg", "4e", 0, 0.4307, 0.25], ["Pu", "4c", 0.25, 0.25, 0], ["O", "4e", 0, 0.6825, 0.25], ["O", "8f", 0.0426, 0.1685, 0.0674], ["O", "8f", 0.2311, 0.4288, 0.1341]], "relaxed_in": "r²SCAN", "starting_structure": "a calculated one from the Alexandria database"}, "values": {"magnetic_order": "antiferromagnetic", "kind_of_order_is_decided_in_this_method": true, "net_moment_μB_per_formula_unit": 0.0, "site_moments_μB": {"Pu": [1.03, -1.03], "O2": [0.05, -0.05], "O3": [0.06, -0.06]}, "with_spin_orbit": {"sizes_of_spin_moments_μB": {"Pu": 0.95}}, "without_it_on_the_same_k_points": {"sizes_of_spin_moments_μB": {"Pu": 1.03}}, "list_of_orders": [{"order": "spins opposed in all of the Pu–Pu pairs at 3.97 Å, all at 5.87 Å and all at 6.04 Å", "energy_meV_per_magnetic_atom": -5.3}, {"order": "the ground state's order (spins opposed in all of the Pu–Pu pairs at 3.97 Å, all at 5.87 Å and none at 6.04 Å)", "energy_meV_per_magnetic_atom": -5.1}, {"order": "spins opposed in all of the Pu–Pu pairs at 3.97 Å, none at 5.87 Å and half at 6.04 Å", "energy_meV_per_magnetic_atom": -4.9}, {"order": "spins opposed in half of the Pu–Pu pairs at 3.97 Å, half at 5.87 Å and all at 6.04 Å", "energy_meV_per_magnetic_atom": -2.6}, {"order": "parallel spins", "energy_meV_per_magnetic_atom": 0}]}, "ground_state": {"method": "r²SCAN", "program": "dft", "energy_above_hull_meV_per_atom": 28}, "notes_on_the_results": {"notes": ["By their coarse meshes of k-points, the list's energies can be several meV off.", "Spins are opposed in all of the Pu–Pu pairs at 3.97 Å. The spins form alternating (001) layers, 3.6 Å apart. The pairs that O bridges at over 140° are Pu–O–Pu at 3.97 Å (142°), all opposed.", "This is the lowest state found from nine collinear starts. The list's distances and energies, per Pu, are from rougher runs with fewer k-points, on the structure relaxed from parallel spins. With the full k-points, and relaxed only where that promised a gain, this state lies 5.1 meV per Pu below parallel spins. Relaxing this order promised next to no gain, so its structure is the one to which the parallel start relaxed. The order that is lowest in the list has no final run to set against this one, so the pattern of the opposed spins is in doubt. The list leaves out further states, from −2.4 up."]}}